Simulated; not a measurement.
{"formula": "Y2MnCoSi2", "space_group": "P-4m2", "property": "optical response and colour of a metal", "method": {"name": "r²SCAN", "program": "dft", "known_error": "In our tests on 21 metals, its reflectance near 633 nm missed the measured one by 4 percentage points in the median, but by 19 to 28 in copper, TiN and AuAl₂, and in an earlier test by 38 in VN."}, "notes": ["The spectrum is that of independent particles, without local fields or spin–orbit coupling. The free electrons' damping isn't calculated, but taken as 0.1 eV. The transitions between bands are smeared by 0.1 eV, and their lifetimes, which would smooth peaks and dips, are left out.", "A reflectance is a flat surface's at normal incidence, and the colour is that of its mirror reflection in daylight. They and ε are means over polarisations. The film is free-standing and has that mean ε, and the sunlight is AM1.5G. The sphere is far smaller than the wavelength, and a value for a range is a mean over photon energy.", "These are the figures of the magnetic order that is given, and can change much with that order. The plasma energy and colour can be far off if the moments are false.", "The lowest plasmon is taken as the first energy at which ε₁ rises through zero with an ε₂ under 2, or under 5 if that zero is sharp. The strongest peak of energy loss can lie far higher. Over 8 eV ε₁ often grazes zero, so the plasmon can be many eV wide, and another zero could have counted. Its energy hasn't been tested against measurement.", "The remaining notes are on the crystal's structure and ground state.", "r²SCAN puts the magnetic metals Cr, Fe and Co too low in energy beside many of their compounds, so one that has been made can seem unstable, most of all where that element is among its competing phases.", "r²SCAN can give a metal moments that are too large, or that the real one lacks, and can choose the wrong order."], "values": {"unscreened_plasma_energy_of_free_electrons_eV": 2.25, "least_unscreened_plasma_energy_over_polarisations_eV": 2.1, "polarisation_of_plasmon_and_onset": "none, as they are those of the mean ε", "lowest_plasmon_eV": 15.83, "interband_onset_eV": null, "reflectance_percent": {"450 nm": 39, "550 nm": 46, "633 nm": 48, "650 nm": 49}, "permittivity_at_633_nm": {"ε1": 2.6, "ε2": 17}, "interband_ε2": {"0.5 eV": 20, "0.75 eV": 25, "1 eV": 29, "1.25 eV": 26, "1.5 eV": 19, "2 eV": 16, "3 eV": 12, "5 eV": 7.8}, "colour_CIELAB": {"L*": 73, "a*": 1, "b*": 7, "C*": 7}, "sunlight_absorbed_by_an_opaque_piece_percent": 51, "daylight_through_a_10_nm_film_percent": 32, "width_of_hyperbolic_range_eV": 0.0, "absorption_of_a_small_sphere_in_water_um2_per_um3": {"400 to 700 nm": 16, "700 to 1350 nm": 5.5}, "mean_interband_ε2_from_800_to_2500_nm": 25}, "structure": {"cell": {"a": 3.978, "c": 6.967}, "sites": [["Y", "2g", 0, 0.5, 0.3298], ["Mn", "1a", 0, 0, 0], ["Co", "1b", 0.5, 0.5, 0], ["Si", "2g", 0, 0.5, 0.7962]], "relaxed_in": "r²SCAN", "starting_structure": "a calculated one from the Open Quantum Materials Database"}, "ground_state": {"method": "r²SCAN", "program": "dft", "energy_above_hull_meV_per_atom": 35, "magnetic_order": "ferrimagnetic"}, "notes_on_the_results": {"notes": ["The free electrons' plasma energy is 2.25 eV (2.3 across c and 2.1 along c). The mean ε₁ first rises through zero at 0.40 eV, but with an ε₂ of 30 that is too damped to count as a plasmon. The lowest zero that is sharp, or has little loss, is the plasmon at 15.83 eV.", "Up to 8 eV, the mean ε₂ of the transitions between bands has a local peak of 29 at 1.0 eV. It is already over 1 at 0.3 eV, the lowest energy that is looked at, so no onset is given. A clear window, in which it stays under 1 just above the plasmon, is looked for only where the plasmon lies under 5 eV.", "At 633 nm, depending on the polarisation, it reflects 50% across c and 45% along c, a contrast of 5 points.", "The absorption of a small sphere of it in water has no strong, clear peak between 0.5 and 5 eV, but rises to 50 μm² per μm³ by 5 eV. The sphere's plasmon needs ε₁ near −3.5 and a small ε₂.", "From 5.41 eV to 5.77 eV, ε₁ is negative for one polarisation and positive for another, and that is the widest of several such stretches. But to count as hyperbolic it has to be larger in size than ε₂ in both, and no such range is 0.05 eV wide. Within that stretch it comes nearest at 5.64 eV, where ε is −0.26 + 7.5i across c and 1.0 + 8.4i along c."]}, "run_times": {"this_property": ["r²SCAN single point with independent-particle optics (6 atoms, 784 k-points, 196-point k-mesh for the optics, 86 bands, k·p interpolation between the k-points, spin-polarised): 88 s on 4 vCPUs (AMD EPYC)."]}}